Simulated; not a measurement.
{"formula": "La2Au3Ge", "space_group": "Fmmm", "property": "relaxed structure and formation energy", "method": {"name": "r²SCAN", "program": "our DFT code", "known_error": "On alloys and other crystals with few anions or none in our tests, it missed measured formation enthalpies by 0.05 eV per atom and volumes by 1.5% on average. Its competing phases and elements may have used any of our builds. Put on one zero, their energies agreed within 0.13 meV per atom in nine of ten, but about one magnetic run in fifty ended in another state."}, "notes": ["A learned potential took the relaxation's first steps, and DFT finished it. No distortion of lower symmetry was looked for, except any that an order of spins or orbitals brings, so the crystal may be unstable against one.", "The values with spin–orbit coupling rest on a further run, with no atom moved. All the others leave it out. In our tests on six compounds, our DFT code and VASP differed by 0.01 eV per atom on average in the coupling's effect on the formation energy.", "The hull is built from a list of measured and predicted phases of these elements, in the same method. Most of those were relaxed by a learned potential and then loosely by DFT, which in a few left the potential's cell as it was.", "In our tests the cohesive energies of 22 transition metals missed by 0.4 eV per atom on average, and a compound carries its elements' errors in proportion.", "The states at the Fermi level are averaged over about 0.1 eV.", "A label such as La1 counts that element's sites, in the structure's order.", "The formation energy is relative to double hcp La, fcc Au and diamond Ge.", "Our list of phases has no other structure of this formula, so none was compared."], "structure": {"cell": {"a": 7.774, "b": 9.267, "c": 16.074}, "sites": [["La", "8f", 0.25, 0.25, 0.25], ["La", "8g", 0.2368, 0, 0], ["Au", "8i", 0, 0, 0.1725], ["Au", "16m", 0, 0.2412, 0.4143], ["Ge", "8i", 0, 0, 0.3353]], "relaxed_in": "r²SCAN", "before_relaxation": {"source": "a calculated one from the Alexandria database", "space_group": "Fmmm", "cell": {"a": 7.702, "b": 9.337, "c": 16.276}, "sites": [["La", "8f", 0.25, 0.25, 0.25], ["La", "8g", 0.238, 0, 0], ["Au", "8i", 0, 0, 0.1725], ["Au", "16m", 0, 0.2414, 0.4145], ["Ge", "8i", 0, 0, 0.3349]]}}, "values": {"formation_energy_eV_per_atom": -0.913, "energy_above_hull_meV_per_atom": 18, "cohesive_energy_eV_per_atom": 4.58, "band_gap_eV": 0.0, "states_at_fermi_level_per_eV_per_atom": 0.56, "unenhanced_sommerfeld_coefficient_mJ_per_K2_per_mol_of_atoms": 1.33, "density_g_per_cm3": 10.8, "volume_Å3_per_atom": 24.12, "magnetic_order": "none", "formation_energy_with_spin_orbit_eV_per_atom": -0.933, "band_gap_with_spin_orbit_eV": 0.0, "states_at_fermi_level_with_spin_orbit_per_eV_per_atom": 0.57, "dimensions_of_bonding": 3, "is_polar": false, "nearest_neighbours_Å": {"Au–Ge": 2.57, "La–Au": 3.27}, "neighbours": {"La1": "8 Au (4 at 3.27 and 4 at 3.28 Å), 4 Ge at 3.32 Å and 2 La at 3.89 Å", "La2": "10 Au (4 at 3.32 and 6 at 3.33 Å), 2 Ge at 3.35 Å and 1 La at 3.68 Å", "Au1": "1 Ge at 2.62 Å, 2 Au at 2.77 Å and 6 La (4 at 3.27 and 2 at 3.33 Å)", "Au2": "1 Ge at 2.57 Å, 2 Au at 2.76 and 2.77 Å and 6 La (2 at 3.28, 2 at 3.32 and 2 at 3.33 Å)", "Ge": "3 Au (2 at 2.57 and 1 at 2.62 Å) and 6 La (4 at 3.32 and 2 at 3.35 Å)"}, "lowest_mixture_of_other_formulas": [{"formula": "LaAuGe", "space_group": "P6_3mc", "share_of_atoms": 0.5, "formation_energy_eV_per_atom": -0.977, "structure_is_from": "the Materials Project"}, {"formula": "LaAu2", "space_group": "P6/mmm", "share_of_atoms": 0.5, "formation_energy_eV_per_atom": -0.885, "structure_is_by_analogy": true}], "energy_above_that_mixture_meV_per_atom": 18}, "notes_on_the_results": {"notes": ["The relaxed crystal is itself among the listed phases, one from Alexandria.", "No lower state came from starting with parallel or opposed spins."]}, "run_times": {"relaxation_and_ground_state": ["The learned potential PET-MAD, first guess at the structure, which DFT may not use (12 atoms): 12 s on 4 vCPUs (AMD EPYC).", "Our DFT code, r²SCAN single point, 8 runs (12 atoms): from 13 s (128 k-points, light settings) to 35 s (297 k-points) on 4 vCPUs (AMD EPYC), summing to 3.0 min.", "Our DFT code, r²SCAN single point, 4 runs (spin-polarised, light settings): from 19 s (12 atoms, 128 k-points) to 34 s (24 atoms, 72 k-points) on 16 vCPUs (AMD EPYC), summing to 1.9 min.", "Our DFT code, r²SCAN relaxation (12 atoms, 128 k-points, 5 steps): 14 s on 16 vCPUs (AMD EPYC).", "Our DFT code, r²SCAN single point with band energies (12 atoms, 189 k-points, bands at 137 k-points): 24 s on 16 vCPUs (AMD EPYC).", "Our DFT code, r²SCAN single point with density of states (12 atoms, 75 k-points, 600-point k-mesh for the density of states): 15 s on 16 vCPUs (AMD EPYC).", "Our DFT code, r²SCAN+SOC single point with density of states (12 atoms, 75 k-points, 600-point k-mesh for the density of states): 50 s on 16 vCPUs (AMD EPYC).", "Together these used 71 vCPU-minutes."]}}